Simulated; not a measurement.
{"formula": "Bi2GaO5", "space_group": "C2/c", "property": "relaxed structure and formation energy", "method": {"name": "r²SCAN", "program": "dft", "known_error": "On oxides and halides in our tests, it missed measured formation enthalpies by 0.07 eV per atom and volumes by 1% on average. Its competing phases and elements may have used any of our builds. Put on one zero, their energies agreed within 0.13 meV per atom in nine of ten, but about one magnetic run in fifty ended in another state."}, "notes": ["A learned potential took the relaxation's first steps, and DFT finished it. No distortion of lower symmetry was looked for, except any that an order of spins or orbitals brings, so the crystal may be unstable against one.", "The values with spin–orbit coupling rest on a further run, with no atom moved. All the others leave it out. In our tests on four compounds of Pb, formation energies lay 0.12 eV per atom below measured enthalpies on average without the coupling, and 0.03 below with it.", "The hull is built from a list of measured and predicted phases of these elements, in the same method. Most of those were relaxed by a learned potential and then loosely by DFT, which in a few left the potential's cell as it was.", "Without spin–orbit coupling, which lowers free atoms of Tl, Pb, Bi and Po, the cohesive energy is too high.", "The states at the Fermi level are averaged over about 0.1 eV.", "A label such as Bi1 counts that element's sites, in the structure's order.", "The formation energy is relative to rhombohedral Bi, α-Ga and O₂ molecules.", "Our list of phases has no other structure of this formula, so none was compared."], "caution": "Some of these results are doubtful; see the notes after them.", "structure": {"cell": {"a": 15.566, "b": 6.98, "c": 10.801, "beta": 122.36}, "sites": [["Bi", "8f", 0.0412, 0.2323, 0.4829], ["Bi", "8f", 0.1418, 0.3858, 0.8462], ["Ga", "8f", 0.1932, 0.1028, 0.3017], ["O", "8f", 0.0082, 0.3653, 0.88], ["O", "8f", 0.0942, 0.0259, 0.1156], ["O", "8f", 0.1335, 0.3068, 0.3359], ["O", "8f", 0.1861, 0.3561, 0.6849], ["O", "8f", 0.2128, 0.0905, 0.9326]], "relaxed_in": "r²SCAN", "before_relaxation": {"source": "a calculated one from the Alexandria database", "space_group": "C2/c", "cell": {"a": 15.578, "b": 7.083, "c": 10.986, "beta": 122.02}, "sites": [["Bi", "8f", 0.0431, 0.2338, 0.4857], ["Bi", "8f", 0.1425, 0.3882, 0.8465], ["Ga", "8f", 0.191, 0.1004, 0.3031], ["O", "8f", 0.0087, 0.3734, 0.8801], ["O", "8f", 0.0924, 0.0262, 0.1182], ["O", "8f", 0.1318, 0.3018, 0.3424], ["O", "8f", 0.1875, 0.3567, 0.6845], ["O", "8f", 0.2107, 0.0922, 0.9327]]}}, "values": {"formation_energy_eV_per_atom": -1.393, "energy_above_hull_meV_per_atom": 87, "cohesive_energy_eV_per_atom": 4.09, "band_gap_eV": 0.0, "states_at_fermi_level_per_eV_per_atom": 0.08, "unenhanced_sommerfeld_coefficient_mJ_per_K2_per_mol_of_atoms": 0.2, "density_g_per_cm3": 7.61, "volume_Å3_per_atom": 15.49, "magnetic_order": "none", "formation_energy_with_spin_orbit_eV_per_atom": -1.272, "band_gap_with_spin_orbit_eV": 0.0, "states_at_fermi_level_with_spin_orbit_per_eV_per_atom": 0.08, "dimensions_of_bonding": 3, "is_polar": false, "nearest_neighbours_Å": {"Ga–O": 1.83, "Bi–O": 2.15}, "neighbours": {"Bi1": "6 O (4 at 2.17 to 2.31 and 2 at 2.70 to 2.96 Å) [1 more O at 3.08 Å]", "Bi2": "6 O at 2.15 to 2.31 Å", "Ga": "4 O (1 at 1.83, 2 at 1.84 and 1 at 1.86 Å) [GaO₄ tetrahedron, angles 103 to 118°]", "O1": "4 Bi (3 at 2.21 to 2.31 and 1 at 2.96 Å)", "O2, O4 and O5": "1 Ga at 1.83 to 1.86 Å and 2 Bi at 2.17 to 2.31 Å", "O3": "1 Ga at 1.84 Å and 2 Bi at 2.15 and 2.70 Å"}, "shortest_distances_of_other_pairs_Å": {"Bi–Ga": 3.4, "Bi–Bi": 3.52}, "lowest_mixture_of_other_formulas": [{"formula": "Bi2Ga4O9", "space_group": "Pbam", "share_of_atoms": 0.469, "formation_energy_eV_per_atom": -1.841, "structure_is_from": "the Materials Project"}, {"formula": "Bi4O7", "space_group": "P-1", "share_of_atoms": 0.344, "formation_energy_eV_per_atom": -1.197, "structure_is_from": "the Materials Project"}, {"formula": "BiO2", "space_group": "C2/c", "share_of_atoms": 0.188, "formation_energy_eV_per_atom": -1.1, "structure_is_from": "the Materials Project"}], "energy_above_that_mixture_meV_per_atom": 87}, "notes_on_the_results": {"notes": ["Through its 6 O, each Bi shares edges with 4 Bi, and corners with 2 Bi (Bi–O–Bi 102 to 143°) and 4 Ga. Through its 4 O, Ga shares corners with 8 Bi.", "No moments survive from a start with parallel spins.", "Its Fermi level lies about 0.7 eV below a gap of about 2.3 eV, with 4 holes between them for every 32 atoms.", "By the formula's charges, its Bi has a partly filled s shell, so in the real crystal those ions may split into two valences and open a gap. In our tests BaBiO₃, SrBiO₃ and BiO₂ were metals with one Bi site, but had gaps in lower forms with two."]}, "run_times": {"relaxation_and_ground_state": ["The learned potential PET-MAD, first guess at the structure, which DFT may not use (32 atoms): 17 s on 4 vCPUs (AMD EPYC).", "r²SCAN single point, 2 runs (32 atoms): 11 s (24 k-points, spin-polarised) and 26 s (192 k-points) on 16 vCPUs (AMD EPYC).", "r²SCAN single point (32 atoms, 45 k-points, spin-polarised, light settings): 3 s on one H100 GPU.", "r²SCAN single point (32 atoms, 45 k-points, light settings): 15 s on 4 vCPUs (Intel Xeon 6975P-C).", "r²SCAN relaxation (32 atoms, 100 k-points, 7 steps): 31 s on 16 vCPUs (AMD EPYC).", "r²SCAN single point with band energies (32 atoms, 108 k-points, bands at 156 k-points): 63 s on 16 vCPUs (AMD EPYC).", "r²SCAN single point with density of states (32 atoms, 45 k-points, 360-point k-mesh for the density of states): 26 s on 16 vCPUs (AMD EPYC).", "r²SCAN+SOC single point with density of states (32 atoms, 45 k-points, 360-point k-mesh for the density of states): 2.1 min on 16 vCPUs (AMD EPYC).", "Together these used 78 vCPU-minutes and 3 s of an H100."]}}